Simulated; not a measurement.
{"formula": "Na2TlSbS4", "space_group": "P-42_1c", "property": "spin–orbit splittings at the band edges", "method": {"name": "r²SCAN with spin–orbit coupling", "program": "dft", "known_error": "In our tests on 11 semiconductors with no atom heavier than tellurium, r²SCAN's split-off energies were typically 5% under the measured ones (in Carrier and Wei, arXiv:cond-mat/0403409), while its gaps are usually too narrow, and its spin splittings have had only one test against measurement (Sakano et al., arXiv:1205.3005)."}, "notes": ["The bands, and so the gap, were made self-consistent with spin–orbit coupling, with no atom moved.", "Coordinates of k are in the reciprocal axes of the conventional cell.", "The remaining notes are on the crystal's structure and ground state.", "The gap in r²SCAN+rVV10 is typically 20 to 30% too narrow, by our tests."], "structure": {"cell": {"a": 7.041, "c": 7.886}, "sites": [["Na", "4d", 0, 0.5, 0.104], ["Tl", "2a", 0, 0, 0], ["Sb", "2b", 0, 0, 0.5], ["S", "8e", 0.1682, 0.226, 0.3411]], "relaxed_in": "r²SCAN+rVV10", "starting_structure": "a calculated one, made by putting other elements into a structure from the Materials Project or the Crystallography Open Database and relaxing it with the learned potential PET-OMat"}, "values": {"r²SCAN_gap_without_the_coupling_eV": 2.22, "r²SCAN_gap_with_the_coupling_eV": 2.14, "valence_top_at": "near k = (0.08, 0, 0)", "conduction_bottom_at": "near k = (0.37, 0.33, 0.5)", "valence_spin_splitting_meV": 11, "conduction_spin_splitting_meV": 82}, "ground_state": {"method": "r²SCAN+rVV10", "program": "dft", "energy_above_hull_meV_per_atom": 0, "magnetic_order": "none"}, "notes_on_the_results": {"notes": ["Without the coupling, neither edge is a threefold level that lies clear of the other bands, so no split-off energy is given.", "Spins at the valence edge: the band's two branches lie 11 meV apart. The edge lies 0.074 Å⁻¹ from Γ, where time reversal makes them meet, and 7.7 meV higher than the band there. The mean of the two branches is higher at the edge too, and without the coupling the edge already lies 0.12 Å⁻¹ from Γ. So it has been moved by something besides the splitting, and no linear coefficient describes it. Close to Γ the band's branches part by 2αk, with α of 0.08 eV Å across [0 0 1] and next to nothing along it, which doesn't count as the edge's.", "Spins at the conduction edge: the next level's spin isn't opposed to the edge's. The edge and the nearest level with an opposed spin lie 82 meV apart. The edge lies 0.186 Å⁻¹ from A, where time reversal makes them meet, and 59 meV lower than the band there. At A the level is fourfold, or nearly, so no one linear coefficient describes it."]}, "run_times": {"this_property": ["r²SCAN single point, 2 runs (16 atoms): 21 s (36 k-points) and 25 s (96 k-points) on 4 vCPUs (Intel Xeon).", "r²SCAN single point with band energies, 3 runs (16 atoms, 36 k-points): from 14 s (bands at 47 k-points) to 22 s (bands at 43 k-points) on 16 vCPUs (Intel Xeon), summing to 52 s.", "r²SCAN+SOC single point with band energies (16 atoms, 36 k-points, with a search for the band edges over many further k-points): 2.0 min on 16 vCPUs (Intel Xeon).", "Together these used 49 vCPU-minutes."]}}